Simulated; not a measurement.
{"material": "Ir(111) on MoB₂(01−12) (rhombohedral MoB₂ structure)", "family": "metal films on borides", "design": {"metal": "Ir(111)", "substrate": "MoB2(01-12)"}, "interface": "Ir(111) on MoB₂(01−12) (rhombohedral MoB₂ structure)", "metal_structure": "fcc", "model": "A clean film on a clean face, at 0 K. It is strained to a common cell with at least six of its atoms to a layer, and never to a smaller one or a multiple of that, even where the two lattices match, so it usually meets the face at many different sites. The work of adhesion is the work to part them, or twice the metal's surface energy if that is less. The contact angle follows from it by the Young–Dupré equation.", "method": "r²SCAN+rVV10 with PAW at 450 eV, in the DFT code. The learned potential PET-MAD searched for the face's reconstruction and the film's placing, and DFT relaxed the lowest that it found, with the ceramic's lower half held and the film's outer layers rigid. There is no dipole correction. Each material's crystal and surface energy, and an insulator's band edges, were calculated once beforehand, and aren't among this design's timed runs.", "check_against_measurements": {"summary": "The work of adhesion was compared with published wetting, mostly read at second hand (Samsonov 1973, Passerone 2006 and 2007, and others). Nearly all is of liquid drops, whose works were divided by 0.78, the median ratio of the liquids' measured tensions to the calculated surface energies. On 18 pairs, changes were 1.21 J/m² off, against 1.36 for predicting none. All 18 were calculated to wet fully, though 13 were measured at over 90°, perhaps on oxidised faces. Each value is then twice the metal's surface energy, whatever the substrate. With one disputed pair, Cu on TiB₂, the method is no better than predicting no change. The height is unchecked. Those pairs are all on TiB₂, ZrB₂ and HfB₂, so the other borides are unchecked, as are films of Sb, Bi and compounds.", "properties": {"work of adhesion": {"bar": "missed, with an error in a change of 1.21 J/m² where at most 0.45 was allowed, and 55% of signs right where 80% were needed", "least_change_taken_as_resolved": "1.3 J/m²"}}}, "work_of_adhesion_J_per_m2": 4.06, "work_to_part_J_per_m2": 4.06, "work_to_part_before_sides_relax_J_per_m2": 5.26, "work_to_part_by_PET_MAD_J_per_m2": 3.31, "given_back_as_sides_relax_J_per_m2": {"film": 0.67, "ceramic": 0.53}, "contact_angle_degrees": 67, "metal_surface_energy_J_per_m2": 2.91, "ceramic_surface_energy_mean_of_both_faces_J_per_m2": 3.27, "first_layer_above_highest_ceramic_atom_angstrom": 1.88, "first_layer_to_nearest_ceramic_atom": {"Ir–Mo": {"least_angstrom": 2.46, "mean_angstrom": 2.81, "film_atoms": 14, "film_atoms_near_the_least": 8, "near_means_within_angstrom": 0.35}, "Ir–B": {"least_angstrom": 2.15, "mean_angstrom": 2.45, "film_atoms": 14, "film_atoms_near_the_least": 11, "near_means_within_angstrom": 0.35}}, "in_the_top_angstrom_of_a_cell_of_the_bare_face": "1 Mo and 4 B", "area_angstrom2": 86.2, "film_principal_strains": [-0.0014, -0.0311], "angle_as_laid_between_film_shortest_in_plane_bond_and_face_shortest_repeat_degrees": 11.2, "k_mesh": [4, 2, 1], "crystals": ["MoB₂ is indexed in R-3m, with a = 3.010 Å, c = 20.848 Å, as DFT relaxed it. It started from the Materials Project's entry mp-2331, which PET-MAD relaxed first."], "structure_relaxed_by_PET_MAD": {"cell_angstrom": [[0.0, 7.163, 0.0], [-12.038, 0.0, 0.0], [0.0, 0.0, 28.696]], "elements": ["Mo", "Mo", "Mo", "Mo", "B", "B", "B", "B", "B", "B", "B", "B", "B", "B", "B", "B", "B", "B", "B", "B", "Mo", "Mo", "Mo", "Mo", "Mo", "Mo", "Mo", "Mo", "B", "B", "B", "B", "B", "B", "B", "B", "B", "B", "B", "B", "B", "B", "B", "B", "Mo", "Mo", "Mo", "Mo", "Mo", "Mo", "Mo", "Mo", "B", "B", "B", "B", "B", "B", "B", "B", "B", "B", "B", "B", "B", "B", "B", "B", "Mo", "Mo", "Mo", "Mo", "Mo", "Mo", "Mo", "Mo", "B", "B", "B", "B", "B", "B", "B", "B", "B", "B", "B", "B", "B", "B", "B", "B", "Mo", "Mo", "Mo", "Mo", "Ir", "Ir", "Ir", "Ir", "Ir", "Ir", "Ir", "Ir", "Ir", "Ir", "Ir", "Ir", "Ir", "Ir", "Ir", "Ir", "Ir", "Ir", "Ir", "Ir", "Ir", "Ir", "Ir", "Ir", "Ir", "Ir", "Ir", "Ir", "Ir", "Ir", "Ir", "Ir", "Ir", "Ir", "Ir", "Ir", "Ir", "Ir", "Ir", "Ir", "Ir", "Ir", "Ir", "Ir", "Ir", "Ir", "Ir", "Ir", "Ir", "Ir", "Ir", "Ir", "Ir", "Ir", "Ir", "Ir"], "positions_angstrom": [[-7.524, 6.334, 5.5], [-4.514, 6.334, 5.5], [-1.504, 6.334, 5.5], [-10.533, 6.334, 5.5], [-9.029, 0.826, 5.688], [-6.019, 0.826, 5.688], [-3.009, 0.826, 5.688], [-12.038, 0.826, 5.688], [-7.523, 4.21, 6.178], [-4.514, 4.21, 6.178], [-1.504, 4.21, 6.178], [-10.533, 4.21, 6.178], [-9.028, 4.948, 6.463], [-6.018, 4.948, 6.463], [-3.009, 4.948, 6.463], [-12.038, 4.948, 6.463], [-7.524, 1.199, 6.361], [-4.514, 1.199, 6.361], [-1.505, 1.199, 6.361], [-10.533, 1.199, 6.361], [-9.028, 2.784, 7.095], [-6.019, 2.784, 7.095], [-3.009, 2.784, 7.095], [-12.038, 2.784, 7.095], [-9.028, 6.914, 7.822], [-6.019, 6.914, 7.822], [-3.009, 6.914, 7.822], [-12.038, 6.914, 7.822], [-7.524, 1.432, 8.251], [-4.514, 1.432, 8.251], [-1.505, 1.432, 8.251], [-10.533, 1.432, 8.251], [-9.028, 4.78, 8.394], [-6.019, 4.78, 8.394], [-3.009, 4.78, 8.394], [-12.038, 4.78, 8.394], [-7.524, 5.577, 9.05], [-4.514, 5.577, 9.05], [-1.505, 5.577, 9.05], [-10.533, 5.577, 9.05], [-9.029, 1.691, 9.107], [-6.019, 1.691, 9.107], [-3.009, 1.691, 9.107], [-12.038, 1.691, 9.107], [-7.524, 3.424, 9.582], [-4.514, 3.424, 9.582], [-1.505, 3.424, 9.582], [-10.534, 3.424, 9.582], [-7.52, 0.391, 10.398], [-4.518, 0.388, 10.389], [-1.506, 0.387, 10.38], [-10.529, 0.386, 10.389], [-9.026, 2.095, 10.842], [-6.022, 2.101, 10.835], [-3.014, 2.092, 10.83], [-12.038, 2.087, 10.829], [-7.52, 5.384, 10.907], [-4.519, 5.38, 10.89], [-1.508, 5.38, 10.88], [-10.529, 5.382, 10.891], [-9.025, 6.217, 11.602], [-6.017, 6.215, 11.602], [-3.016, 6.206, 11.569], [-12.04, 6.208, 11.556], [-7.524, 2.35, 11.694], [-4.52, 2.349, 11.687], [-1.507, 2.341, 11.674], [-10.53, 2.347, 11.678], [-9.027, 4.063, 12.132], [-6.02, 4.06, 12.122], [-3.005, 4.051, 12.093], [-12.038, 4.047, 12.086], [-9.033, 1.018, 12.94], [-6.021, 1.016, 12.912], [-3.019, 1.007, 12.891], [-12.048, 1.009, 12.894], [-7.522, 2.715, 13.426], [-4.495, 2.65, 13.449], [-1.501, 2.64, 13.438], [-10.551, 2.671, 13.417], [-9.032, 6.024, 13.448], [-5.992, 6.008, 13.447], [-3.015, 6.021, 13.396], [-12.067, 6.027, 13.366], [-7.505, 6.838, 14.153], [-4.496, 6.863, 14.152], [-1.514, 6.819, 14.012], [-10.549, 6.812, 14.11], [-9.043, 2.92, 14.3], [-6.006, 2.843, 14.375], [-2.989, 2.855, 14.326], [-12.047, 2.871, 14.299], [-7.476, 4.644, 14.564], [-4.483, 4.616, 14.466], [-1.524, 4.655, 14.453], [-10.614, 4.668, 14.436], [-7.185, 3.153, 16.649], [-6.332, 8.087, 15.672], [-5.572, 5.576, 16.577], [-9.588, 4.068, 16.608], [-9.011, 1.483, 15.908], [-8.078, 6.303, 16.535], [-12.274, 4.585, 16.648], [-11.529, 1.991, 16.361], [-10.656, 6.642, 16.357], [-14.947, 5.078, 16.63], [-14.107, 2.477, 16.365], [-13.28, 7.098, 16.104], [-16.682, 2.92, 16.533], [-15.869, 7.583, 16.224], [-6.875, 5.061, 18.777], [-5.971, 2.486, 18.844], [-5.136, 7.122, 18.742], [-9.435, 5.609, 18.747], [-8.566, 2.988, 18.838], [-7.704, 7.635, 18.812], [-12.016, 6.107, 18.758], [-11.141, 3.5, 18.781], [-10.299, 8.136, 18.715], [-14.596, 6.622, 18.742], [-13.737, 4.033, 18.801], [-12.879, 1.466, 18.708], [-16.331, 4.554, 18.808], [-15.443, 1.978, 18.746], [-6.576, 6.587, 20.982], [-5.716, 4.029, 20.982], [-4.856, 1.47, 20.982], [-9.156, 7.099, 20.982], [-8.296, 4.54, 20.982], [-7.436, 1.982, 20.982], [-11.735, 7.61, 20.982], [-10.876, 5.052, 20.982], [-10.016, 2.494, 20.982], [-14.315, 8.122, 20.982], [-13.455, 5.564, 20.982], [-12.595, 3.005, 20.982], [-16.035, 6.075, 20.982], [-15.175, 3.517, 20.982], [-7.149, 3.517, 23.196], [-6.289, 8.122, 23.196], [-5.43, 5.564, 23.196], [-9.729, 4.029, 23.196], [-8.869, 1.47, 23.196], [-8.009, 6.075, 23.196], [-12.309, 4.54, 23.196], [-11.449, 1.982, 23.196], [-10.589, 6.587, 23.196], [-14.888, 5.052, 23.196], [-14.028, 2.494, 23.196], [-13.168, 7.099, 23.196], [-16.608, 3.005, 23.196], [-15.748, 7.61, 23.196]]}, "structure_relaxed_by_DFT": {"cell_angstrom": [[0.0, 7.163, 0.0], [-12.038, 0.0, 0.0], [0.0, 0.0, 28.696]], "elements": ["Mo", "Mo", "Mo", "Mo", "B", "B", "B", "B", "B", "B", "B", "B", "B", "B", "B", "B", "B", "B", "B", "B", "Mo", "Mo", "Mo", "Mo", "Mo", "Mo", "Mo", "Mo", "B", "B", "B", "B", "B", "B", "B", "B", "B", "B", "B", "B", "B", "B", "B", "B", "Mo", "Mo", "Mo", "Mo", "Mo", "Mo", "Mo", "Mo", "B", "B", "B", "B", "B", "B", "B", "B", "B", "B", "B", "B", "B", "B", "B", "B", "Mo", "Mo", "Mo", "Mo", "Mo", "Mo", "Mo", "Mo", "B", "B", "B", "B", "B", "B", "B", "B", "B", "B", "B", "B", "B", "B", "B", "B", "Mo", "Mo", "Mo", "Mo", "Ir", "Ir", "Ir", "Ir", "Ir", "Ir", "Ir", "Ir", "Ir", "Ir", "Ir", "Ir", "Ir", "Ir", "Ir", "Ir", "Ir", "Ir", "Ir", "Ir", "Ir", "Ir", "Ir", "Ir", "Ir", "Ir", "Ir", "Ir", "Ir", "Ir", "Ir", "Ir", "Ir", "Ir", "Ir", "Ir", "Ir", "Ir", "Ir", "Ir", "Ir", "Ir", "Ir", "Ir", "Ir", "Ir", "Ir", "Ir", "Ir", "Ir", "Ir", "Ir", "Ir", "Ir", "Ir", "Ir"], "positions_angstrom": [[-7.524, 6.334, 5.5], [-4.514, 6.334, 5.5], [-1.504, 6.334, 5.5], [-10.533, 6.334, 5.5], [-9.029, 0.826, 5.688], [-6.019, 0.826, 5.688], [-3.009, 0.826, 5.688], [-12.038, 0.826, 5.688], [-7.523, 4.21, 6.178], [-4.514, 4.21, 6.178], [-1.504, 4.21, 6.178], [-10.533, 4.21, 6.178], [-9.028, 4.948, 6.463], [-6.018, 4.948, 6.463], [-3.009, 4.948, 6.463], [-12.038, 4.948, 6.463], [-7.524, 1.199, 6.361], [-4.514, 1.199, 6.361], [-1.505, 1.199, 6.361], [-10.533, 1.199, 6.361], [-9.028, 2.784, 7.095], [-6.019, 2.784, 7.095], [-3.009, 2.784, 7.095], [-12.038, 2.784, 7.095], [-9.028, 6.914, 7.822], [-6.019, 6.914, 7.822], [-3.009, 6.914, 7.822], [-12.038, 6.914, 7.822], [-7.524, 1.432, 8.251], [-4.514, 1.432, 8.251], [-1.505, 1.432, 8.251], [-10.533, 1.432, 8.251], [-9.028, 4.78, 8.394], [-6.019, 4.78, 8.394], [-3.009, 4.78, 8.394], [-12.038, 4.78, 8.394], [-7.524, 5.577, 9.05], [-4.514, 5.577, 9.05], [-1.505, 5.577, 9.05], [-10.533, 5.577, 9.05], [-9.029, 1.691, 9.107], [-6.019, 1.691, 9.107], [-3.009, 1.691, 9.107], [-12.038, 1.691, 9.107], [-7.524, 3.424, 9.582], [-4.514, 3.424, 9.582], [-1.505, 3.424, 9.582], [-10.534, 3.424, 9.582], [-7.525, 0.391, 10.41], [-4.52, 0.388, 10.405], [-1.508, 0.384, 10.39], [-10.531, 0.385, 10.4], [-9.029, 2.104, 10.826], [-6.024, 2.117, 10.825], [-3.015, 2.097, 10.818], [-12.04, 2.088, 10.816], [-7.523, 5.398, 10.888], [-4.521, 5.395, 10.879], [-1.511, 5.39, 10.87], [-10.527, 5.392, 10.875], [-9.025, 6.209, 11.575], [-6.02, 6.205, 11.572], [-3.017, 6.193, 11.548], [-12.041, 6.193, 11.524], [-7.528, 2.359, 11.687], [-4.526, 2.357, 11.689], [-1.51, 2.355, 11.674], [-10.531, 2.352, 11.676], [-9.032, 4.071, 12.119], [-6.02, 4.081, 12.129], [-3.0, 4.057, 12.088], [-12.039, 4.053, 12.064], [-9.043, 1.043, 12.944], [-6.031, 1.048, 12.925], [-3.02, 1.039, 12.885], [-12.054, 1.04, 12.872], [-7.538, 2.717, 13.421], [-4.508, 2.666, 13.46], [-1.508, 2.652, 13.462], [-10.558, 2.677, 13.427], [-9.032, 6.026, 13.396], [-6.006, 6.038, 13.406], [-3.018, 6.047, 13.366], [-12.06, 6.038, 13.323], [-7.501, 6.874, 14.172], [-4.51, 6.886, 14.146], [-1.5, 6.823, 14.009], [-10.552, 6.8, 14.067], [-9.06, 2.876, 14.379], [-6.026, 2.799, 14.462], [-3.011, 2.849, 14.362], [-12.052, 2.861, 14.337], [-7.489, 4.67, 14.465], [-4.479, 4.661, 14.409], [-1.522, 4.686, 14.415], [-10.61, 4.682, 14.372], [-7.12, 3.28, 16.566], [-6.287, 8.061, 15.759], [-5.494, 5.535, 16.531], [-9.599, 3.989, 16.5], [-8.912, 1.434, 15.981], [-8.017, 6.175, 16.5], [-12.246, 4.521, 16.549], [-11.482, 1.944, 16.369], [-10.596, 6.585, 16.31], [-14.906, 5.029, 16.571], [-14.058, 2.446, 16.311], [-13.22, 7.045, 16.126], [-16.616, 2.936, 16.456], [-15.792, 7.544, 16.249], [-6.853, 5.002, 18.704], [-5.951, 2.436, 18.732], [-5.113, 7.074, 18.642], [-9.418, 5.539, 18.661], [-8.532, 2.941, 18.73], [-7.688, 7.586, 18.702], [-11.998, 6.041, 18.654], [-11.123, 3.444, 18.7], [-10.274, 8.093, 18.626], [-14.575, 6.566, 18.659], [-13.716, 3.981, 18.729], [-12.859, 1.422, 18.632], [-16.31, 4.496, 18.733], [-15.423, 1.926, 18.644], [-6.563, 6.53, 20.896], [-5.703, 3.971, 20.896], [-4.843, 1.413, 20.896], [-9.142, 7.041, 20.896], [-8.283, 4.483, 20.896], [-7.423, 1.924, 20.896], [-11.722, 7.553, 20.896], [-10.862, 4.994, 20.896], [-10.002, 2.436, 20.896], [-14.302, 8.065, 20.896], [-13.442, 5.506, 20.896], [-12.582, 2.948, 20.896], [-16.022, 6.018, 20.896], [-15.162, 3.459, 20.896], [-7.136, 3.459, 23.11], [-6.276, 8.064, 23.11], [-5.416, 5.506, 23.11], [-9.716, 3.971, 23.11], [-8.856, 1.413, 23.11], [-7.996, 6.018, 23.11], [-12.295, 4.483, 23.11], [-11.436, 1.924, 23.11], [-10.576, 6.529, 23.11], [-14.875, 4.994, 23.11], [-14.015, 2.436, 23.11], [-13.155, 7.041, 23.11], [-16.595, 2.948, 23.11], [-15.735, 7.553, 23.11]]}, "run_times": ["search of a film's placings with PET-MAD (152 atoms): 138 s on 16 vCPUs (AMD EPYC).", "r²SCAN+rVV10 relaxation of a slab, 5 runs (56 to 152 atoms): 33 to 608 s each on 16 vCPUs (AMD EPYC, Intel Xeon)."]}